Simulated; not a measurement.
{"formula": "PtO2", "space_group": "Pnnm", "property": "point defect", "of": {"defect": "S on O's site"}, "method": {"name": "r²SCAN supercell at one k-point, searched from several starting structures in PBEsol, corrected for its size, and set against HSE06's band edges", "program": "VASP 6.6.1, with our DFT code for the band edges and the permittivity, and pydefect 0.10.1 for the correction", "known_error": "This sort of defect wasn't checked systematically, but donors' levels deeper than 0.1 eV were 0.4 eV from measured ones on average, and anion vacancies' 0.6 eV; formation energies were 0.5 eV off for Schottky and Frenkel pairs, nearly all in halides, and a like calculation of neutral oxygen vacancies was 0.8 eV off."}, "notes": ["Charges from +2 to −2 were calculated, in a supercell of 78 atoms whose images lie 9.6 Å apart. There, at one mean-value k-point, away from Γ, VASP relaxed 13 defect structures with PBEsol, and then, with r²SCAN, the best at each charge that the defect held. A relaxation stops, often at its first step in the second functional, once it is predicted to gain under 4 meV more in the first or 8 meV in the second, and that gain is counted. One that runs out of steps may have up to 50 meV left. The size correction (after Kumagai and Oba) uses a static permittivity of 14.7 to 15.2 by axis.", "The remaining notes are on the crystal's structure and ground state.", "The measured crystal that matches it was made under high pressure, and may be only metastable at normal pressure."], "caution": "Some of these results are doubtful; see the notes after them.", "structure": {"cell": {"a": 4.53, "b": 4.51, "c": 3.147}, "sites": [["Pt", "2a", 0, 0, 0], ["O", "4g", 0.2621, 0.3578, 0]], "relaxed_in": "r²SCAN", "starting_structure": "a measured one from the Crystallography Open Database"}, "values": {"host_band_gap_eV": 2.04, "stable_charges": [0], "transition_levels": [], "formation_energy_with_fermi_level_at_valence_band_top_eV": {"+2": 4.12, "+1": 3.78, "0": 3.67}, "formation_energy_with_fermi_level_in_mid_gap_eV": 3.67, "growth_for_these_energies": {"chemical_potentials_from_elements_at_0_K_eV": {"S": -2.44, "O": -0.8}, "in_equilibrium_with": ["solid Pt₃O₄ from the Materials Project", "solid PtSO₄ from OQMD"]}}, "ground_state": {"method": "r²SCAN", "program": "our DFT code", "energy_above_hull_meV_per_atom": 0, "magnetic_order": "none"}, "notes_on_the_results": {"notes": ["Aligned by the mean electrostatic potential, HSE06's valence-band top lies 0.93 eV below r²SCAN's, and its conduction-band bottom 0.34 eV above r²SCAN's, whose gap is 0.78 eV with the supercell's settings. These values leave out spin–orbit coupling, which hardly changes the ground state's gap. Unless it is said below, a deep level stays put while those edges move, so its depth changes by that edge's shift.", "The defect is neutral at every Fermi level, with no level in the gap. No positive state was found to be stable in the gap (though the crossing (+1/0) lies only 0.11 eV inside the valence band).", "At a charge of 0, it has 3 Pt at 2.16 to 2.19 Å and 1 O at 2.53 Å, where O had 3 Pt at 2.01 Å and 1 O at 2.70 Å, and lies 0.3 Å off the site.", "By these energies the crystal can't form from O₂ at 1000 K and 1 bar (−1.10 eV for O), so the growth that needs the least of that gas is taken, whether or not it is the best.", "At a charge of +2 and +1, where it isn't stable, the last carriers may be the band's own, which only so small a cell holds near the defect. An electron that might trap itself beside it wasn't sought. Only the nearest neighbours are listed, so longer bonds may be left out.", "The remaining notes are on the crystal's structure and ground state.", "In our tests on compounds of Rh, Ir, Pd, Pt or Au with oxygen or a halogen, so narrow a gap in r²SCAN was typically 45 to 65% narrower than HSE06's, which may itself be too wide."]}, "run_times": {"this_property": ["Our DFT code, r²SCAN single point (6 atoms, 175 k-points): 6 s on 4 vCPUs (AMD EPYC).", "Our DFT code, HSE06 single point with band energies (6 atoms, 250 k-points, bands at 10 k-points): 53 s on 16 vCPUs (AMD EPYC).", "Our DFT code, r²SCAN single point with band energies (6 atoms, 441 k-points, bands at 4 k-points): 6 s on 4 vCPUs (AMD EPYC).", "Our DFT code, r²SCAN DFPT Γ-point phonons, permittivity and Born charges with their ground state (6 atoms, 350 k-points, further k-points of its own for the field's response): 16 s on 16 vCPUs (AMD EPYC).", "pydefect, finite-size charge corrections, 14 runs: 2 to 3 s each on 4 vCPUs (AMD EPYC), summing to 39 s.", "Its runs, timed or not, include those on the perfect crystal, and any on an element, but not those behind its hull of competing phases."]}}